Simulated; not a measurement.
{"formula": "ZrFe2", "space_group": "Fd-3m", "property": "the elastic constants, and the bulk, shear and Young's moduli", "method": {"name": "small strains, starting from the crystal as relaxed in PBE", "program": "our DFT code", "run_in": "PBE", "as_run": ["Our DFT code strained the relaxed crystal, in PBE."], "in_general": "The cell is strained slightly along each independent direction, its atoms are relaxed, and the elastic constants are read from the stresses, in the ground state's own method and magnetic order. The moduli are Hill's means for a dense polycrystal at 0 K. They say how a perfect crystal gives at first, and nothing of when it yields or breaks. Our DFT code, VASP or ABINIT gives the forces and stresses, and our own scripts fit the constants to them. Outside our DFT code they also relax the atoms, and they correct VASP's stress for its cutoff."}, "notes": ["Our DFT code strained the relaxed crystal, in PBE."], "values": {"bulk_modulus_in_GPa": 152, "shear_modulus_in_GPa": 72, "Young's_modulus_in_GPa": 186}, "structure": {"origin_choice": 2, "cell": {"a": 7.029}, "sites": [["Zr", "8a", 0.125, 0.125, 0.125], ["Fe", "16d", 0.5, 0.5, 0.5]], "relaxed_in": "PBE", "starting_structure": "a measured one from the Crystallography Open Database"}, "notes_on_the_results": {"notes": ["Elastic constants in GPa (atoms relaxed under strains of about 2%): C₁₁ = 227, C₁₂ = 114, C₄₄ = 84.1.", "A polycrystal, by Hill's mean: bulk modulus 152 GPa, shear modulus 71.7 GPa, Young's modulus 186 GPa, Poisson's ratio 0.30."]}, "run_times": {"this_calculation": ["Our DFT code, PBE relaxation in a fixed cell for the elastic constants, 3 runs (6 atoms, 14×14×14 k-mesh, spin-polarised): from 6 s (1 step) to 60 s (3 steps) on 16 vCPUs (AMD EPYC), summing to 2.0 min."]}}